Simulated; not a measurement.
{"formula": "Tl3Cr2ZrSe6", "space_group": "C2/m", "property": "relaxed structure and formation energy", "method": {"name": "r²SCAN+rVV10", "program": "our DFT code"}, "notes": ["A learned potential took the relaxation's first steps, and DFT finished it. No distortion of lower symmetry was looked for, except any that an order of spins or orbitals brings, so the crystal may be unstable against one.", "The values with spin–orbit coupling rest on a further run, with no atom moved and the spins started along c. All the others leave it out. In our tests on six compounds, our DFT code and VASP differed by 0.01 eV per atom on average in the coupling's effect on the formation energy.", "The hull is built from a list of measured and predicted phases of these elements, in the same method. Most of those were relaxed by a learned potential and then loosely by DFT, which in a few left the potential's cell as it was.", "In our tests the cohesive energies of 22 transition metals missed by 0.4 eV per atom on average, and a compound carries its elements' errors in proportion.", "Without spin–orbit coupling, which lowers free atoms of Tl, Pb, Bi and Po, the cohesive energy is too high.", "The states at the Fermi level are averaged over about 0.1 eV.", "A label such as Tl1 counts that element's sites, in the structure's order.", "Our list of phases has no other structure of this formula, so none was compared.", "Without a U, r²SCAN+rVV10 can turn an insulating sulfide or selenide with moments into a metal, as r²SCAN did GaV₄S₈ in our tests, though most such metals had no gap in HSE06 either.", "r²SCAN+rVV10 can give a metal moments that are too large, or that the real one lacks, and can choose the wrong order."], "values": {"formation_energy_eV_per_atom": -0.869, "energy_above_hull_meV_per_atom": 18, "cohesive_energy_eV_per_atom": 3.93, "band_gap_eV": 0.0, "states_at_fermi_level_per_eV_per_atom": 0.2, "unenhanced_sommerfeld_coefficient_mJ_per_K2_per_mol_of_atoms": 0.47, "density_g_per_cm3": 7.3, "volume_Å3_per_atom": 24.32, "magnetic_order": "ferromagnetic", "kind_of_order_is_decided_in_this_method": true, "net_moment_μB_per_formula_unit": 7.0, "formation_energy_with_spin_orbit_eV_per_atom": -0.84, "band_gap_with_spin_orbit_eV": 0.0, "states_at_fermi_level_with_spin_orbit_per_eV_per_atom": 0.21, "dimensions_of_bonding": 3, "is_polar": false, "nearest_neighbours_Å": {"Cr–Se": 2.58, "Zr–Se": 2.69, "Tl–Se": 3.27}, "neighbours": {"Tl1": "6 Se (2 at 3.27 and 4 at 3.35 Å) and 6 Tl (4 at 3.75 and 2 at 3.78 Å)", "Tl2": "6 Se (2 at 3.27, 2 at 3.34 and 2 at 3.35 Å) and 6 Tl (1 at 3.71, 2 at 3.75 and 3 at 3.78 Å)", "Cr": "6 Se (4 at 2.58 and 2 at 2.59 Å) [CrSe₆ octahedron]", "Zr": "6 Se at 2.69 Å [ZrSe₆ octahedron, angles 87 to 93°]", "Se1": "2 Cr at 2.58 Å, 1 Zr at 2.69 Å and 3 Tl (1 at 3.27 and 2 at 3.34 Å)", "Se2": "2 Cr at 2.58 and 2.59 Å, 1 Zr at 2.69 Å and 3 Tl (1 at 3.27 and 2 at 3.35 Å)"}, "shortest_distances_of_other_pairs_Å": {"Cr–Cr": 3.75, "Cr–Zr": 3.76}, "lowest_mixture_of_other_formulas": [{"formula": "TlCr3Se5", "space_group": "C2/m", "share_of_atoms": 0.5, "formation_energy_eV_per_atom": -0.804, "structure_is_from": "the Materials Project"}, {"formula": "Tl2ZrSe3", "space_group": "P2_1/m", "share_of_atoms": 0.333, "formation_energy_eV_per_atom": -1.051, "structure_is_by_analogy": true}, {"formula": "TlZrSe2", "space_group": "P-3m1", "share_of_atoms": 0.111, "formation_energy_eV_per_atom": -1.217, "structure_is_from": "Alexandria"}, {"formula": "Tl", "share_of_atoms": 0.056}], "energy_above_that_mixture_meV_per_atom": 18}, "structure": {"cell": {"a": 6.508, "b": 11.274, "c": 8.247, "beta": 105.31}, "sites": [["Tl", "2a", 0, 0, 0], ["Tl", "4g", 0, 0.3355, 0], ["Cr", "4h", 0, 0.1664, 0.5], ["Zr", "2d", 0, 0.5, 0.5], ["Se", "4i", 0.2146, 0, 0.6833], ["Se", "8j", 0.235, 0.3263, 0.6847]], "relaxed_in": "r²SCAN+rVV10", "before_relaxation": {"source": "a calculated one from the Alexandria database", "space_group": "C2/m", "cell": {"a": 6.538, "b": 11.332, "c": 8.391, "beta": 105.12}, "sites": [["Tl", "2a", 0, 0, 0], ["Tl", "4g", 0, 0.3356, 0], ["Cr", "4h", 0, 0.1665, 0.5], ["Zr", "2d", 0, 0.5, 0.5], ["Se", "4i", 0.2113, 0, 0.6805], ["Se", "8j", 0.2352, 0.3252, 0.6818]]}}, "notes_on_the_results": {"notes": ["Through its 6 Se, each Tl shares edges with 6 Tl, 4 Cr and 2 Zr, and corners with 4 Cr and 2 Zr. Through its 6 Se, Cr shares edges with 6 Tl, 3 Cr and 3 Zr, and corners with 6 Tl. Through its 6 Se, Zr shares edges with 6 Tl and 6 Cr, and corners with 6 Tl.", "The formation energy is relative to hcp Tl, antiferromagnetic bcc Cr, ω-Zr (lower in r²SCAN+rVV10 than its usual form) and trigonal Se."], "on_the_method": {"known_error": "On compounds with a large volume per atom in our tests, it missed measured formation enthalpies by 0.06 eV per atom and volumes by 1.7% on average. Its competing phases and elements may have used any of our builds. Put on one zero, their energies agreed within 0.13 meV per atom in nine of ten, but about one magnetic run in fifty ended in another state."}}, "run_times": {"relaxation_and_ground_state": ["The learned potential PET-OMat, first guess at the structure, which DFT may not use (12 atoms): 10 s on 4 vCPUs (Intel Xeon).", "Our DFT code, r²SCAN+rVV10 single point (12 atoms, 30 k-points, spin-polarised): 27 s on 4 vCPUs (Intel Xeon).", "Our DFT code, r²SCAN+rVV10 single point, 16 runs (spin-polarised, light settings): from 16 s (12 atoms, 180 k-points) to 85 s (24 atoms, 90 k-points) on 16 vCPUs (Intel Xeon), summing to 11 min.", "Our DFT code, r²SCAN+rVV10 relaxation, 7 runs (spin-polarised): from 49 s (12 atoms, 384 k-points, 4 steps) to 6.8 min (48 atoms, 96 k-points, 5 steps) on 16 vCPUs (Intel Xeon), summing to 16 min.", "Our DFT code, r²SCAN+rVV10 single point with band energies, 3 runs (12 atoms, 384 k-points, spin-polarised): from 1.9 min (bands at 15 k-points) to 3.7 min (bands at 49 k-points) on 16 vCPUs (Intel Xeon), summing to 8.3 min.", "Our DFT code, r²SCAN+rVV10 single point with density of states (12 atoms, 80 k-points, 640-point k-mesh for the density of states, spin-polarised): 50 s on 16 vCPUs (Intel Xeon).", "Our DFT code, r²SCAN+rVV10+SOC single point with density of states (12 atoms, 80 k-points, 640-point k-mesh for the density of states): 99 s on 16 vCPUs (Intel Xeon).", "Together these used 10 vCPU-hours."]}}